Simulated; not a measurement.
{"formula": "PbPaF6", "space_group": "Fm-3m", "property": "Bader charges", "method": {"name": "r²SCAN, with Bader's analysis of the density", "program": "our DFT code", "known_error": "In our tests on over 100 crystals, our DFT code's and VASP's mean charges of an element differed by 0.01 e in the median, and by about 0.3 e at most, in perchlorates, where our DFT code's match a calculation with all the electrons."}, "notes": ["A Bader charge is not an oxidation state: in a salt it's usually smaller, and in an alloy it also counts how the atoms share the space.", "Our own script averages the atoms' charges, and gives any maximum of the density on a bond between two like atoms of a non-metal or metalloid to those atoms.", "The values leave out spin–orbit coupling.", "The remaining notes are on the crystal's structure and ground state.", "Few compounds of Pa have been made, so a missing competing phase is likelier than usual.", "A partly filled 5f shell has several states in r²SCAN, and a calculation can end in one that is up to 0.1 eV per atom above the lowest, with another gap and another ranking of the magnetic orders.", "r²SCAN puts the filled 5f levels of protactinium too high and the empty ones too low, so the real gap may be much wider than r²SCAN's, as it was by 1.5 to 2 eV in our tests of three dioxides.", "With spin–orbit coupling a gap in r²SCAN is usually too narrow, so it needn't be nearer the real one than the gap without.", "r²SCAN can choose the wrong magnetic order, or give one to a crystal that really has none."], "caution": "The crystal's structure or ground state is in some doubt; see the notes after the results.", "values": {"mean_charges_e": {"Pb": 1.68, "Pa": 2.92, "F": -0.77}, "mean_basin_volumes_Å3": {"Pb": 22.9, "Pa": 18.4, "F": 18.4}}, "structure": {"cell": {"a": 9.316}, "sites": [["Pb", "4a", 0, 0, 0], ["Pa", "4b", 0.5, 0.5, 0.5], ["F", "24e", 0.2636, 0, 0]], "relaxed_in": "r²SCAN", "starting_structure": "a calculated one from the Open Quantum Materials Database"}, "ground_state": {"method": "r²SCAN", "program": "our DFT code", "energy_above_hull_meV_per_atom": 72, "magnetic_order": "ferromagnetic", "kind_of_order_is_decided_in_this_method": false}, "notes_on_the_results": {"notes": ["The basins leave out 25% of the cell, where the density is under 0.001 electrons per bohr³.", "The remaining notes are on the crystal's structure and ground state.", "The ground state's moments on protactinium are the spins alone, without the orbital moments that spin–orbit coupling brings. The real moments on protactinium, and their order, may be quite different, or they may vanish.", "The magnetic order is undecided, since the lowest states are too close to rank with confidence.", "The gap depends on the order: in r²SCAN and on the same k-points, another state, with opposed spins and no net moment, has a gap that is 0.13 eV wider."]}, "run_times": {"this_property": ["Our DFT code, r²SCAN single point with Bader charges (8 atoms, 6×6×6 k-mesh, spin-polarised): 27 s on 4 vCPUs (Intel Xeon)."]}}